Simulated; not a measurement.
{"formula": "Y3Cu2Al9", "space_group": "Immm", "property": "electric field gradients and quadrupole couplings", "method": {"name": "r²SCAN", "program": "dft", "known_error": "In our tests on 74 crystals, 83 quadrupole couplings of various elements lay typically 10% from the measured ones, and within 25% four times in five, though small ones can be far off."}, "notes": ["The gradients are for atoms at rest. Vzz is the tensor's principal value of largest size. A coupling is the size of eQVzz/h, for the isotope's tabulated quadrupole moment Q (Stone, IAEA, INDC(NDS)-0833, 2021). A site's number counts its element's sites in the structure's order."], "caution": "Some of these results are doubtful; see the notes after them.", "values": {"sites": {"Y1": {"Vzz_1e21_V_per_m2": -3.47, "asymmetry": 0.25}, "Y2": {"Vzz_1e21_V_per_m2": -2.46, "asymmetry": 0.84}, "Cu": {"Vzz_1e21_V_per_m2": -1.17, "asymmetry": 0.96, "Vzz_axis": "along b", "isotope": "63Cu", "quadrupole_coupling_size_MHz": 6.21, "highest_NQR_line_MHz": 3.55}, "Al1": {"Vzz_1e21_V_per_m2": -1.93, "asymmetry": 0.02, "isotope": "27Al", "quadrupole_coupling_size_MHz": 6.83, "highest_NQR_line_MHz": 2.05}, "Al2": {"Vzz_1e21_V_per_m2": 1.79, "asymmetry": 0.29, "isotope": "27Al", "quadrupole_coupling_size_MHz": 6.36, "highest_NQR_line_MHz": 1.88}, "Al3": {"Vzz_1e21_V_per_m2": 1.12, "asymmetry": 0.4, "isotope": "27Al", "quadrupole_coupling_size_MHz": 3.97, "highest_NQR_line_MHz": 1.16}}}, "structure": {"cell": {"a": 4.239, "b": 9.979, "c": 12.114}, "sites": [["Y", "2a", 0, 0, 0], ["Y", "4i", 0, 0, 0.3131], ["Cu", "4h", 0, 0.2114, 0.5], ["Al", "2d", 0.5, 0, 0.5], ["Al", "8l", 0, 0.2795, 0.1255], ["Al", "8l", 0, 0.3687, 0.341]], "relaxed_in": "r²SCAN", "starting_structure": "a calculated one from the Alexandria database"}, "ground_state": {"method": "r²SCAN", "program": "dft", "energy_above_hull_meV_per_atom": 26, "magnetic_order": "none"}, "notes_on_the_results": {"notes": ["At Cu, a coarser mesh of k-points changes the gradient by 6%.", "By Löwdin's projections, Cu's d orbitals hold 9.68 electrons, and dxy + dx²−y² − (dxz + dyz)/2 − dz² is −0.04, with z along the axis of Vzz. These counts move charge from anions to cations, so they compare only between sites with like neighbours, and to about 0.03 electron. A positive imbalance makes Vzz more positive, but uneven p orbitals, which aren't counted, often outweigh it.", "At Y1, Y2, Al1, Al2 and Al3, a coarser mesh of k-points may change the gradient by up to a quarter, or by 0.04 × 10²¹ V/m² where it is small.", "Where the asymmetry is near 1, Vzz's sign and axis say little."]}, "run_times": {"this_property": ["r²SCAN single point with electric field gradients, 2 runs (14 atoms): 9 s (375 k-points) and 12 s (768 k-points) on 16 vCPUs (AMD EPYC).", "r²SCAN single point (14 atoms, 375 k-points): 10 s on 16 vCPUs (AMD EPYC).", "Together these used 8.3 vCPU-minutes."]}}